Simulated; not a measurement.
{"formula": "C12H13BrO2", "space_group": "C2", "property": "spin–orbit splittings at the band edges", "method": {"name": "r²SCAN with spin–orbit coupling", "program": "dft", "known_error": "In our tests on 11 semiconductors with no atom heavier than tellurium, r²SCAN's split-off energies were typically 5% under the measured ones (in Carrier and Wei, arXiv:cond-mat/0403409), while its gaps are usually too narrow, and its spin splittings have had only one test against measurement (Sakano et al., arXiv:1205.3005)."}, "notes": ["The bands, and so the gap, were made self-consistent with spin–orbit coupling, with no atom moved.", "Coordinates of k are in the reciprocal axes of the conventional cell.", "The remaining notes are on the crystal's structure and ground state.", "In a crystal of molecules, the gap in r²SCAN+rVV10 was typically 35 to 45% narrower than by G₀W₀ in our tests."], "structure": {"cell": {"a": 18.043, "b": 5.302, "c": 11.349, "beta": 102.22}, "sites": [["C", "4c", 0.0342, 0, 0.31], ["C", "4c", 0.0456, 0.8088, 0.2153], ["C", "4c", 0.0772, 0.94, 0.4374], ["C", "4c", 0.0999, 0.476, 0.0272], ["C", "4c", 0.1039, 0.4017, 0.9115], ["C", "4c", 0.1291, 0.7838, 0.2015], ["C", "4c", 0.134, 0.6992, 0.0767], ["C", "4c", 0.1427, 0.553, 0.845], ["C", "4c", 0.162, 0.9124, 0.4515], ["C", "4c", 0.1712, 0.6016, 0.2958], ["C", "4c", 0.1721, 0.8468, 0.0073], ["C", "4c", 0.1767, 0.7767, 0.8907], ["H", "4c", 0.0264, 0.0135, 0.6908], ["H", "4c", 0.0114, 0.8636, 0.1274], ["H", "4c", 0.024, 0.6241, 0.2352], ["H", "4c", 0.0521, 0.1862, 0.2844], ["H", "4c", 0.0555, 0.7667, 0.4703], ["H", "4c", 0.0675, 0.091, 0.4981], ["H", "4c", 0.0702, 0.3566, 0.0797], ["H", "4c", 0.0782, 0.2271, 0.8741], ["H", "4c", 0.156, 0.9695, 0.2178], ["H", "4c", 0.1868, 0.0596, 0.4047], ["H", "4c", 0.1904, 0.9145, 0.5461], ["H", "4c", 0.1989, 1.0207, 0.0443], ["H", "4c", 0.2077, 0.8909, 0.8382], ["O", "4c", 0.1825, 0.6657, 0.4119], ["O", "4c", 0.193, 0.3951, 0.2714], ["Br", "4c", 0.1507, 0.4467, 0.6877]], "relaxed_in": "r²SCAN+rVV10", "starting_structure": "a measured one from the Crystallography Open Database"}, "values": {"r²SCAN_gap_without_the_coupling_eV": 4.27, "r²SCAN_gap_with_the_coupling_eV": 4.27, "valence_top_at": "near k = (0.17, 0, −0.5)", "conduction_bottom_at": "Γ", "valence_spin_splitting_meV": 3, "valence_spin_splitting_coefficient_α_eV_Å": "under 0.05", "conduction_spin_splitting_meV": 0, "conduction_spin_splitting_coefficient_α_eV_Å": "under 0.05"}, "ground_state": {"method": "r²SCAN+rVV10", "program": "dft", "energy_above_hull_meV_per_atom": 172, "magnetic_order": "none"}, "notes_on_the_results": {"notes": ["Without the coupling, neither edge is a threefold level that lies clear of the other bands, so no split-off energy is given.", "Spins at the valence edge: the band's two branches lie 2.8 meV apart. The edge lies 0.059 Å⁻¹ from the zone-boundary point k = (0, 0, 0.5), where time reversal makes them meet, and under 1 meV higher than the band there. Near that point they have no splitting that is linear in k, or one with a coefficient under 0.05 eV Å. The fit gives about 0.024, which is too small to be resolved here.", "Spins at the conduction edge: the band's two branches lie within 1 meV of each other. Near Γ they have no splitting that is linear in k, or one with a coefficient under 0.05 eV Å.", "The remaining notes are on the crystal's structure and ground state.", "Its volume ends 7% smaller than in the measured structure from which it began. The calculation leaves out thermal and zero-point expansion."]}, "run_times": {"this_property": ["r²SCAN single point, 2 runs (56 atoms): 10 s (25 k-points) and 26 s (80 k-points) on 16 vCPUs (AMD EPYC).", "r²SCAN single point with band energies, 2 runs (56 atoms, 25 k-points): 19 s (bands at 36 k-points) and 31 s (bands at 63 k-points) on 16 vCPUs (AMD EPYC).", "r²SCAN+SOC single point with band energies (56 atoms, 25 k-points, with a search for the band edges over many further k-points): 1.7 min on 16 vCPUs (AMD EPYC).", "Together these used 50 vCPU-minutes."]}}